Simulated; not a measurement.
{"step": "MoH(CO)* → Mo(CO)* + H*", "face": "Mo(110)", "about": "Part of a network of reactions for the thermal atomic layer deposition of Mo on itself. The slab was cut from the crystal at rev-vdW-DF2's lattice (a = 3.149 Å), and is 6.7 Å thick, with its lowest 50% of atoms held. In rev-vdW-DF2's tests of this slab with Cl, CO and an adatom, a finer k-mesh than the energies' moved an energy of adsorption by up to 0.03 eV (1.5%), a wider cell (where the site was the same) by 0.02 eV (0.8%), and more held layers by 0.02 eV (0.9%), where the percentages are of those energies' mean size. ", "method": "Plane-wave PAW DFT in our DFT code. rev-vdW-DF2 made the structures and vibrations, from starts that learned potentials proposed, and r²SCAN+rVV10, optB88-vdW and RPBE are single points on those structures. optB88-vdW is close kin to rev-vdW-DF2, so their agreement shows little, and RPBE has no dispersion, so it binds large fragments too weakly. A star marks what is adsorbed. Each fragment is alone in its cell on a clean face, where a film that grows is crowded and rough. Energies are electronic, with no zero-point energy unless they say so. The slab is Mo64, with its lowest 32 atoms held, in a cell of 1.12 nm² by 22.5 Å, with a dipole correction. Its k-mesh is 2×2 shifted for structures and 3×3 for energies, which are extrapolated from a Gaussian smearing of 0.2 eV. Each energy had a search for lower electronic states. rev-vdW-DF2's also tested for a magnet, and the other methods have spin only where it found one. Wavenumbers are with the slab held still, so by the reduced mass the stretch of a bond to one of its atoms is too low, by up to about half where that atom is much the lighter. Reactants and products are each at their lowest found, and apart, from runs that aren't among those timed here. Atoms count as bonded within 1.22 times the sum of their covalent radii plus 0.1 Å, and hollows of different stacking aren't told apart.", "search": "The learned potential PET-MAD began 18 scans and 40 guesses with the bonds half made, and refined the lowest, which it also tried at 24 other places. Another learned potential climbed from 32 copies of the lowest tops. DFT tried 3 of the lowest paths, and a lower one may exist. Moves between sites and conformers are taken to be faster than the step. One calculator jumped between all these structures, which is the likely cause of any warning on its trajectory's energy.", "known_errors": ["Against 15 barriers of small molecules on Ru, Rh, Ir and NiAl, derived from measurements (three are those of functionals that match molecular beams, one of them RPBE), the mean absolute error was 0.41 eV (46% of the mean size) in rev-vdW-DF2, 0.50 (55%) in r²SCAN+rVV10, 0.35 (39%) in optB88-vdW and 0.16 (18%) in RPBE. On average rev-vdW-DF2 put the 7 from the gas 0.56 eV (77%) too low, the 5 splittings on the surface 0.29 eV (31%) too low and the 3 recombinations 0.28 eV (22%) too high. In rev-vdW-DF2, 29 differences between them of over 0.2 eV (0.87 on average) were 58% off, and 86% had the right sign. So rev-vdW-DF2 missed our pass mark (0.2 eV and 25%, with differences under 50% off and 85% right in sign). RPBE met it. Trends between faces are barely tested. No measured case had a halogen, a precursor or a large ligand, or was on Mo or a silicide.", "In all 26 whole reactions that were checked against tabulated enthalpies (of metal halides, carbonyls and RuO₄), all four methods put the way from the gaseous precursor to the film too far uphill, by a mean 1.6 to 1.9 eV a molecule (47% to 57% of the mean size). Their spread doesn't show this error, and how it's shared among the steps is unknown.", "A random 162 steps were searched again on PET-MAD alone, about three times as hard and from another seed. In rev-vdW-DF2 its top was over 0.1 eV lower (about 14% of a typical barrier) in 24, and that much higher in 11. Only 10 of the lower ones were converged saddles that lead to the products, and those were at most 0.5 eV lower.", "As a test of the program alone, VASP made r²SCAN+rVV10 single points on the same structures for 1099 steps of smaller fragments without spin. Its barriers differed from our DFT code's by a mean 0.004 eV (0.6% of their mean size), and by at most 0.03."], "outcome": "The top is a saddle that was converged on DFT's forces, with a negative curvature along its mode. DFT relaxations from its two sides gave the structures before and after it. Those could stop at 0.05 eV/Å, so either may be a shelf and no true minimum.", "top_above_the_reactants_eV": {"rev-vdW-DF2": 0.45, "r²SCAN+rVV10": 0.46, "optB88-vdW": 0.46, "RPBE": 0.43, "range": "0.03 eV, 7% of their mean size (0.01 eV without RPBE)"}, "reaction_energy_eV": {"rev-vdW-DF2": 0.16, "r²SCAN+rVV10": 0.21, "optB88-vdW": 0.16, "RPBE": 0.19, "range": "0.05 eV, 28% of their mean size (0.05 eV without RPBE)", "signs": "agree"}, "rates": {"about": "By transition-state theory, at kT/h over the highest in free energy of the top and the two sides, with no tunnelling, diffusion or count of equivalent paths. Where two fragments meet, a constant is per site, and is to be multiplied by both coverages. The adsorbate's atoms vibrate harmonically on a rigid slab, with imaginary modes and those under 50 cm⁻¹ raised to that, which understates the entropy of what is loosely bound.", "°C": [200, 300, 400], "forward": {"rev-vdW-DF2_zero_point_change_to_the_top_eV": -0.05, "rev-vdW-DF2_prefactor_over_the_top_at_300_°C_per_s": "1.3e+13", "log10_rate_constant_per_s": {"rev-vdW-DF2": [8.8, 9.6, 10.2], "r²SCAN+rVV10": [8.7, 9.5, 10.1], "optB88-vdW": [8.7, 9.5, 10.1], "RPBE": [8.9, 9.7, 10.3], "range": [0.2, 0.2, 0.2], "range_without_RPBE": [0.1, 0.1, 0.1]}}, "backward": {"rev-vdW-DF2_zero_point_change_to_the_top_eV": -0.04, "rev-vdW-DF2_prefactor_over_the_top_at_300_°C_per_s": "1.7e+13", "log10_rate_constant_per_s": {"rev-vdW-DF2": [10.5, 11.1, 11.4], "r²SCAN+rVV10": [10.9, 11.4, 11.7], "optB88-vdW": [10.4, 11.0, 11.3], "RPBE": [11.0, 11.4, 11.7], "range": [0.6, 0.4, 0.4], "range_without_RPBE": [0.5, 0.4, 0.4]}}}, "in_rev-vdW-DF2": {"apart": {"MoH(CO)*": "Mo to 4 Mo; C to 3 Mo; H to 2 Mo", "Mo(CO)*": "Mo to 4 Mo; C to 3 Mo; O to 1 Mo", "H*": "H to 3 Mo"}, "along_the_path": {"before": {"eV_against_the_top_on_the_structures_mesh": -0.42, "parting_Mo1–H4_Å": 1.94, "bonded": "Mo to 4 Mo; C to 3 Mo; H to 2 Mo"}, "top": {"eV_against_the_top_on_the_structures_mesh": 0.0, "parting_Mo1–H4_Å": 3.0, "bonded": "Mo to 4 Mo; C to 3 Mo; H to 2 Mo"}, "after": {"eV_against_the_top_on_the_structures_mesh": -0.25, "parting_Mo1–H4_Å": 3.62, "bonded": "Mo to 4 Mo; C to 3 Mo; H to 3 Mo"}}, "at_the_top": {"bonds_to_the_slab_Å": {"Mo1–Mo(s)": [2.38, 2.5, 2.77, 3.02], "C2–Mo(s)": [2.08, 2.38, 2.4], "H4–Mo(s)": [1.93, 1.96]}, "own_bonds_Å": {"Mo1–C2": 2.27, "Mo1–O3": 2.13, "C2–O3": 1.28}, "bader_charge_e": -1.11, "bader_charges_e": {"Mo1": 0.37, "C2": 0.03, "O3": -1.09, "H4": -0.43}, "work_function_eV": {"clean": 4.84, "with_it": 4.77}, "d_band_centre_of_the_bonded_atoms_when_clean_eV": -0.21, "largest_move_of_a_slab_atom_Å": 0.12, "wavenumbers_cm-1": "693i 85 119 149 204 240 305 340 395 955 1202 1293", "structure_Å": "Mo1 0.00 0.00 1.88; C2 2.22 0.37 1.59; O3 1.91 0.16 2.82; H4 -2.92 -0.04 1.16; Mo(s) 1.60 -1.34 0.06; Mo(s) 0.67 1.34 0.03; Mo(s) -1.13 -1.29 0.07; Mo(s) -2.05 1.31 0.10; Mo(s) 3.39 1.24 0.11; Mo(s) -3.91 -1.29 0.03"}}, "run_times": ["a search for a fragment's poses with the learned potential PET-MAD (68 atoms): 827 s on 16 vCPUs (Intel Xeon).", "a search for a step's saddles with the learned potential PET-MAD (68 atoms): 307 s on 16 vCPUs (AMD EPYC).", "rev-vdW-DF2 search for a saddle and its ends in our DFT code, with the learned potential PET-MAD choosing the steps, 2 runs (68 atoms): 485 to 881 s each on 16 vCPUs (AMD EPYC, Intel Xeon).", "rev-vdW-DF2 relaxation of a slab in our DFT code (64 atoms): 29 s on 16 vCPUs (AMD EPYC).", "rev-vdW-DF2 single point on a slab in our DFT code, with a search for lower electronic states, 3 runs (64 to 68 atoms): 19 to 465 s each on 16 vCPUs (AMD EPYC, Intel Xeon).", "r²SCAN+rVV10 single point on a slab in our DFT code, with a search for lower electronic states, 2 runs (64 to 68 atoms): 123 to 135 s each on 16 vCPUs (AMD EPYC).", "optB88-vdW single point on a slab in our DFT code, with a search for lower electronic states, 2 runs (64 to 68 atoms): 37 to 57 s each on 16 vCPUs (AMD EPYC).", "RPBE single point on a slab in our DFT code, with a search for lower electronic states, 2 runs (64 to 68 atoms): 32 to 128 s each on 16 vCPUs (AMD EPYC, Intel Xeon).", "searches for saddles and their ends with a learned potential, and not DFT (68 atoms): 5 s on one shared H100.", "rev-vdW-DF2 force constants of an adsorbate by finite differences in our DFT code (68 atoms): 327 s on 16 vCPUs (AMD EPYC)."]}